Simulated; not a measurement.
{"formula": "BaAu2SnSeS3", "space_group": "P1", "property": "Mössbauer parameters", "of": {"nucleus": "119Sn"}, "method": {"name": "r²SCAN+rVV10", "program": "dft", "known_error": "In our tests its isomer shifts missed 27 measured ones by 0.12 mm/s on average, and its splittings were typically a quarter off, and too large for tin(II)."}, "notes": ["The parameters are for atoms at rest. Velocities are for the γ ray of 23.87 keV. The splitting has the sign of eQVzz, for the excited level's tabulated quadrupole moment Q of −132 mb (Stone, IAEA, INDC(NDS)-0833, 2021).", "The isomer shift is against CaSnO₃ or SnO₂, from the density at the nucleus by a straight line that is fitted to the measured shifts of 27 sites. How well it ranks similar crystals hasn't been tested.", "Spin–orbit coupling is left out, which can move the gradients at and beside Au and Sn. In our tests it moved some heavy elements' by next to nothing, and Bi's in Bi₂Se₃ by over half.", "Where the asymmetry is near 1, the signs and Vzz's axis say little."], "caution": "The crystal's structure or ground state is in some doubt; see the notes after the results.", "values": {"sites": {"Sn": {"isomer_shift_mm_per_s": 1.53, "quadrupole_splitting_mm_per_s": 0.14, "Vzz_1e21_V_per_m2": -1.5, "asymmetry": 0.94, "Vzz_axis": "at 37° to its shortest bond (to S)"}}}, "structure": {"cell": {"a": 6.552, "b": 6.53, "c": 6.57, "alpha": 119.42, "beta": 102.71, "gamma": 105.9}, "sites": [["Ba", "1a", 0, 0, 0], ["Au", "1a", 0.3228, 0.504, 0.8239], ["Au", "1a", 0.6934, 0.4989, 0.1655], ["Sn", "1a", 0.5023, 0.0072, 0.497], ["Se", "1a", 0.5038, 0.6004, 0.4594], ["S", "1a", 0.1531, 0.0456, 0.5383], ["S", "1a", 0.496, 0.9617, 0.1053], ["S", "1a", 0.8568, 0.3851, 0.8709]], "relaxed_in": "r²SCAN+rVV10", "starting_structure": "a calculated one from the Open Quantum Materials Database"}, "ground_state": {"method": "r²SCAN+rVV10", "program": "dft", "energy_above_hull_meV_per_atom": 32, "magnetic_order": "none"}, "notes_on_the_results": {"notes": ["By Löwdin's projections, Sn's valence shell holds 1.22 s and 2.00 p electrons, of which the p orbital along the axis of Vzz holds 0.67 electrons, and the two across it 0.67 each on average. These counts move charge from anions to cations, so they compare only between sites with like neighbours, and to about 0.03 electron. In our tests an imbalance of under 0.2 electron followed the gradient poorly. In a few test crystals an s electron was worth about +3.6 mm/s of shift, and a p electron −0.4.", "The remaining notes are on the crystal's structure and ground state.", "At its size, the gap in r²SCAN+rVV10 is typically 20 to 40% too narrow, by our tests, and can be under half the real one."]}, "run_times": {"this_property": ["r²SCAN+rVV10 single point with electric field gradients (8 atoms, 6×6×6 k-mesh): 16 s on 16 vCPUs (AMD EPYC).", "r²SCAN+rVV10 single point (8 atoms, 6×6×6 k-mesh): 21 s on 16 vCPUs (AMD EPYC).", "Together these used 9.9 vCPU-minutes."]}}